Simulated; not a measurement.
{"material": "amorphous SiO₂/largely crystalline HfO₂ with an oxide layer of 50% Be and 50% V, at 10.9×10¹⁴ cations/cm²", "family": "thinner and thicker dipole layers between amorphous silica and largely crystalline hafnia", "design": {"dopant": "V", "codopant": "Be", "share": 50, "cations": 12}, "added_cations_1e14_per_cm2": {"Be": 5.44, "V": 5.44}, "method": "Learned potentials made this structure. NEP89 quenched the two films, and PET-MAD relaxed them, and then, with every mass set to 25 u, melted the middle of the stack at 5000 K, held it at 3200 K for 4.5 ps, cooled it to 1400 K in 9 ps and then to 100 K, and relaxed it. r²SCAN at 500 eV (PAW, Γ point, dipole correction) then relaxed it for up to 12 steps, towards 0.12 eV/Å. Atoms tagged 0 stayed where the potentials put them, and those tagged 2 moved as one body. The undoped stacks' and crystalline oxides' values were calculated beforehand in the DFT code, with the same PAW files. A threshold shift is the vacuum step of a blank, which is the same stack with a layer of HfO₂, less this stack's. The blank's layer has as many cations as this one. What HSE06 adds to the blank is taken from a blank with eight. No cell was tested for whether bonds still join the silica to the hafnia.", "check_against_measurements": "At this dose the method failed its check. With La, Al and Y, mean shifts from the blank were 0.37 V off, where predicting no shift gives 0.29, though the three came out in the measured order. From the stack with no layer, which wasn't the check's zero, they were 0.20 V off. The measured values were interpolated or scaled from other doses, and the other elements and quantities are unchecked at this one. No measured shift was compared for Be. No measured shift was compared for V.", "limits": "There is no silicon channel, gate metal or fixed charge, and the layer was put at the interface by hand. The potentials have no explicit long-range electrostatics. PET-MAD's energies favour large dipoles more than r²SCAN's do, so it probably exaggerates differences between layers. The slab's free faces can set its gap. The melt's height is fixed by an assumed volume for each oxide, which the added thickness mostly repeats.", "note": "This is one small glass. Its step scatters from glass to glass by 0.6 to 1.2 V, depending on the layer, so only the mean of many is a prediction. A state's shares are as the DFT code divides it among the atoms, and another division would give other shares.", "zero_of_the_shifts": "The blank only adds HfO₂ to HfO₂, which should shift nothing, yet its vacuum step lies 0.41 ± 0.05 V from that of the stack with no layer, for an unknown cause. So the zero of these shifts is unsure by about that much, and those from the blank were mostly more negative than the measured ones. This layer's mean shift is negative from the blank and positive from the stack with no layer, so the calculation doesn't show which way it moves a threshold.", "threshold_shift_of_all_cells_V": {"mean": -0.042, "standard_error": 0.078, "cells": 124, "mean_from_the_stack_with_no_layer": 0.357}, "r2SCAN": {"vacuum_step_hafnia_less_silica_eV": -1.032, "slab_gap_eV": 2.129, "highest_filled_state_shares": {"O": 0.94, "Si": 0.0, "Hf": 0.04, "V": 0.0, "Be": 0.01}, "lowest_empty_state_shares": {"O": 0.26, "Si": 0.01, "Hf": 0.0, "V": 0.72, "Be": 0.0}, "threshold_shift_V": -0.219, "largest_force_left_eV_per_angstrom": 0.113, "dopants": {"Be": {"effective_coordination_number": 3.21, "oxygen_bond_angstrom": 1.589, "share_of_its_oxygens_on_Si": 0.36, "share_of_its_oxygens_on_Hf": 0.36}, "V": {"effective_coordination_number": 3.86, "oxygen_bond_angstrom": 1.708, "share_of_its_oxygens_on_Si": 0.24, "share_of_its_oxygens_on_Hf": 0.33}}, "Si_O_Si_bridges": 43, "oxygens_on_one_Si": 10, "O_O_bonds": 0}, "structure_from_the_learned_potentials": {"cell_angstrom": [10.5, 10.5, 30.0], "elements": "O O O O Si O O Si Si Si O O Si O O O O Si Si O O O O O Si Si O Si O O O O O Si Si Si O Si Si Si Si O O O O O O Si O O O O O O O O O O Si Si Si O O Si O O Si O O O Si O O O Hf O O Hf O O O Hf O O Hf O Hf Hf O O O O Hf Hf Hf O O O Hf Hf O O O O O O O Hf Hf Hf Hf O O Hf Hf O O O O Hf O O Hf Hf O Hf O Hf O O O Hf O O O O O O Hf O O O O O O O V O Be Be Be O O O Be V O Be O V O O V O O O O O O O O O O O V V Be", "tags": "010010111110011101101110100110101000000001110010011010100001000001101110212112121222212221121112211222222211111112221111121121121212121222221211111111111111111111111111111111111", "positions_angstrom": [[6.782, 2.084, 7.526], [9.087, 8.419, 10.726], [2.41, 1.189, 8.324], [6.141, 0.869, 5.287], [0.453, 5.854, 12.661], [6.708, 7.78, 6.555], [4.47, 8.068, 11.665], [10.235, 2.055, 10.983], [10.188, 5.032, 9.859], [4.088, 8.52, 13.184], [1.264, 0.095, 14.821], [4.824, 8.987, 5.408], [7.979, 6.825, 6.973], [5.459, 4.786, 14.722], [4.64, 6.021, 10.035], [0.738, 5.606, 11.027], [10.348, 5.186, 8.208], [2.252, 0.546, 9.799], [8.267, 7.309, 9.87], [9.706, 1.882, 7.929], [1.195, 1.366, 10.728], [6.013, 6.308, 16.926], [8.788, 5.809, 10.214], [5.014, 4.557, 7.724], [4.703, 2.033, 10.477], [10.426, 5.354, 6.593], [1.465, 5.712, 6.141], [9.016, 3.448, 13.411], [2.018, 9.466, 9.446], [2.702, 5.34, 8.419], [10.11, 3.454, 10.182], [10.083, 3.88, 6.037], [9.773, 2.296, 12.513], [9.359, 0.531, 8.763], [7.016, 2.098, 5.914], [4.957, 0.007, 6.015], [5.346, 5.989, 5.465], [6.513, 0.741, 8.384], [1.21, 9.049, 8.047], [5.143, 7.518, 6.075], [9.977, 2.309, 6.383], [6.71, 7.491, 10.264], [6.01, 1.356, 9.796], [4.743, 7.378, 14.149], [9.336, 6.486, 6.098], [7.905, 10.429, 8.402], [3.649, 0.8, 10.535], [2.366, 6.455, 7.292], [0.948, 1.643, 6.048], [2.48, 8.648, 13.472], [5.005, 2.235, 12.073], [7.331, 5.355, 7.162], [7.987, 8.793, 13.158], [8.602, 1.874, 5.574], [4.151, 3.436, 9.848], [1.222, 7.476, 7.837], [6.362, 3.542, 5.514], [3.753, 7.246, 6.938], [2.174, 0.802, 6.728], [5.458, 6.905, 11.095], [5.979, 4.816, 6.443], [10.334, 9.829, 8.322], [5.356, 10.391, 7.613], [4.13, 4.898, 9.04], [1.809, 9.721, 6.7], [1.653, 5.785, 13.73], [5.86, 6.177, 13.952], [3.577, 0.885, 5.907], [9.254, 0.954, 10.31], [5.967, 5.993, 12.339], [9.317, 8.575, 12.318], [8.545, 7.534, 8.293], [7.656, 5.582, 22.887], [9.617, 4.304, 20.425], [2.404, 6.701, 23.183], [2.452, 7.224, 21.134], [8.887, 6.811, 16.815], [9.406, 1.45, 23.184], [5.827, 8.545, 18.798], [7.654, 8.108, 22.695], [5.687, 4.172, 20.436], [4.154, 4.118, 24.283], [4.146, 2.861, 22.7], [5.905, 8.074, 24.646], [2.404, 1.452, 23.185], [7.668, 6.79, 19.081], [5.906, 6.7, 23.178], [4.154, 9.367, 24.281], [2.407, 5.267, 24.713], [8.066, 9.755, 19.658], [10.308, 7.359, 12.803], [0.651, 8.108, 22.697], [7.51, 8.09, 20.604], [2.766, 7.221, 17.64], [2.309, 0.374, 19.299], [5.908, 5.266, 24.707], [0.653, 2.858, 22.702], [6.987, 8.647, 15.999], [6.051, 0.232, 19.639], [5.906, 1.45, 23.183], [9.405, 2.823, 24.655], [2.402, 8.074, 24.653], [5.905, 0.014, 24.71], [2.406, 0.016, 24.711], [4.154, 0.335, 22.891], [7.654, 2.858, 22.699], [4.052, 10.186, 20.005], [9.282, 5.62, 18.923], [7.571, 3.1, 20.462], [0.728, 3.068, 20.625], [4.242, 8.167, 20.503], [4.041, 8.574, 16.76], [10.0, 8.677, 15.081], [0.654, 9.363, 24.282], [7.655, 9.362, 24.28], [9.406, 0.013, 24.711], [3.757, 2.358, 16.357], [4.059, 6.589, 19.033], [5.994, 9.366, 21.137], [9.456, 0.637, 19.173], [9.45, 7.15, 20.906], [7.656, 0.333, 22.893], [4.005, 3.097, 20.634], [5.927, 5.611, 18.903], [9.404, 8.071, 24.649], [0.79, 8.003, 20.373], [1.206, 2.648, 16.037], [7.656, 4.116, 24.28], [5.894, 1.716, 21.061], [9.404, 5.265, 24.709], [9.954, 4.233, 17.474], [0.656, 4.115, 24.286], [9.394, 1.465, 17.226], [5.904, 2.826, 24.651], [5.699, 0.164, 17.466], [0.656, 0.332, 22.892], [0.657, 5.58, 22.893], [2.404, 2.825, 24.657], [9.407, 6.699, 23.18], [4.146, 8.11, 22.697], [9.384, 1.729, 20.974], [4.154, 5.584, 22.892], [5.717, 2.0, 14.566], [5.849, 6.833, 20.975], [7.441, 3.563, 13.31], [3.152, 1.456, 14.09], [10.184, 7.938, 16.665], [2.386, 8.706, 19.047], [4.842, 5.236, 16.357], [2.148, 6.142, 15.139], [6.236, 3.489, 14.201], [0.507, 9.989, 20.102], [4.835, 9.969, 13.441], [2.381, 1.601, 21.072], [7.26, 6.93, 16.245], [2.453, 1.473, 15.895], [9.271, 3.059, 14.998], [7.496, 8.295, 14.493], [4.936, 4.25, 17.65], [10.014, 2.847, 16.53], [10.055, 9.229, 17.683], [2.313, 0.418, 17.2], [4.706, 1.243, 13.497], [2.36, 4.169, 20.431], [7.625, 4.356, 18.86], [3.3, 5.832, 16.174], [0.571, 6.785, 18.674], [3.971, 2.027, 18.937], [0.749, 1.857, 19.031], [1.31, 7.28, 16.118], [7.568, 1.647, 19.131], [7.251, 6.72, 14.604], [9.775, 4.827, 13.087], [10.406, 9.813, 12.67], [5.648, 9.026, 17.147], [0.857, 9.26, 14.015], [4.349, 2.874, 17.701]]}, "structure_after_r2SCAN": {"cell_angstrom": [10.5, 10.5, 30.0], "elements": "O O O O Si O O Si Si Si O O Si O O O O Si Si O O O O O Si Si O Si O O O O O Si Si Si O Si Si Si Si O O O O O O Si O O O O O O O O O O Si Si Si O O Si O O Si O O O Si O O O Hf O O Hf O O O Hf O O Hf O Hf Hf O O O O Hf Hf Hf O O O Hf Hf O O O O O O O Hf Hf Hf Hf O O Hf Hf O O O O Hf O O Hf Hf O Hf O Hf O O O Hf O O O O O O Hf O O O O O O O V O Be Be Be O O O Be V O Be O V O O V O O O O O O O O O O O V V Be", "tags": "010010111110011101101110100110101000000001110010011010100001000001101110212112121222212221121112211222222211111112221111121121121212121222221211111111111111111111111111111111111", "positions_angstrom": [[6.782, 2.084, 7.526], [9.282, 8.434, 10.606], [2.41, 1.189, 8.324], [6.141, 0.869, 5.287], [0.777, 5.9, 12.538], [6.708, 7.78, 6.555], [4.605, 8.119, 11.565], [10.295, 2.062, 10.957], [10.278, 5.043, 9.851], [4.43, 8.613, 13.102], [1.437, 0.682, 14.322], [4.824, 8.987, 5.408], [7.979, 6.825, 6.973], [5.754, 4.802, 14.592], [4.694, 6.095, 9.912], [0.939, 5.62, 10.891], [10.348, 5.186, 8.208], [2.296, 0.545, 9.793], [8.379, 7.316, 9.871], [9.706, 1.882, 7.929], [1.246, 1.395, 10.679], [6.464, 6.328, 16.693], [8.901, 5.832, 10.258], [5.014, 4.557, 7.724], [4.744, 2.057, 10.475], [10.426, 5.354, 6.593], [1.465, 5.712, 6.141], [9.299, 3.528, 13.361], [2.047, 9.467, 9.436], [2.702, 5.34, 8.419], [10.162, 3.474, 10.189], [10.083, 3.88, 6.037], [9.924, 2.28, 12.508], [9.359, 0.531, 8.763], [7.016, 2.098, 5.914], [4.957, 0.007, 6.015], [5.346, 5.989, 5.465], [6.513, 0.741, 8.384], [1.21, 9.049, 8.047], [5.143, 7.518, 6.075], [9.977, 2.309, 6.383], [6.833, 7.531, 10.266], [6.022, 1.359, 9.782], [4.973, 7.393, 14.028], [9.336, 6.486, 6.098], [7.905, 10.429, 8.402], [3.678, 0.838, 10.566], [2.366, 6.455, 7.292], [0.948, 1.643, 6.048], [2.88, 8.98, 13.459], [5.241, 2.263, 12.021], [7.331, 5.355, 7.162], [8.385, 8.962, 13.053], [8.602, 1.874, 5.574], [4.168, 3.466, 9.886], [1.222, 7.476, 7.837], [6.362, 3.542, 5.514], [3.753, 7.246, 6.938], [2.174, 0.802, 6.728], [5.537, 6.922, 10.987], [5.979, 4.816, 6.443], [10.334, 9.829, 8.322], [5.356, 10.391, 7.613], [4.13, 4.898, 9.04], [1.809, 9.721, 6.7], [2.061, 5.898, 13.516], [6.073, 6.182, 13.773], [3.577, 0.885, 5.907], [9.281, 0.978, 10.304], [6.002, 5.93, 12.177], [9.65, 8.607, 12.168], [8.545, 7.534, 8.293], [8.209, 5.543, 22.628], [10.137, 4.251, 20.299], [2.957, 6.662, 22.925], [3.004, 7.214, 20.89], [9.289, 6.932, 16.293], [9.959, 1.41, 22.926], [6.331, 8.49, 18.567], [8.206, 8.069, 22.436], [6.212, 4.144, 20.188], [4.707, 4.078, 24.025], [4.699, 2.822, 22.442], [6.457, 8.035, 24.388], [2.956, 1.413, 22.926], [8.259, 6.81, 18.774], [6.459, 6.661, 22.92], [4.706, 9.328, 24.022], [2.96, 5.228, 24.454], [8.589, 9.74, 19.393], [10.532, 7.343, 12.658], [1.204, 8.068, 22.438], [8.054, 8.074, 20.338], [3.117, 7.063, 17.558], [2.845, 0.358, 19.024], [6.46, 5.227, 24.448], [1.205, 2.819, 22.443], [7.318, 8.668, 15.728], [6.585, 0.194, 19.368], [6.458, 1.411, 22.924], [9.958, 2.783, 24.396], [2.955, 8.035, 24.394], [6.457, -0.025, 24.451], [2.958, -0.023, 24.452], [4.707, 0.296, 22.632], [8.207, 2.819, 22.44], [4.577, 10.159, 19.755], [9.854, 5.6, 18.852], [8.087, 3.06, 20.228], [1.286, 3.03, 20.384], [4.788, 8.15, 20.258], [4.427, 8.492, 16.611], [10.6, 8.995, 14.798], [1.207, 9.324, 24.023], [8.208, 9.323, 24.021], [9.958, -0.026, 24.453], [4.103, 2.559, 16.129], [4.567, 6.555, 18.819], [6.536, 9.336, 20.888], [9.988, 0.617, 18.945], [9.986, 7.102, 20.66], [8.208, 0.294, 22.634], [4.549, 3.058, 20.377], [6.482, 5.625, 18.674], [9.956, 8.032, 24.391], [1.334, 8.004, 20.181], [1.577, 2.848, 15.746], [8.209, 4.077, 24.021], [6.421, 1.678, 20.795], [9.956, 5.226, 24.45], [10.466, 4.266, 17.369], [1.208, 4.076, 24.027], [9.96, 1.461, 17.008], [6.456, 2.786, 24.392], [6.08, 0.117, 17.258], [1.208, 0.292, 22.633], [1.209, 5.541, 22.634], [2.956, 2.786, 24.398], [9.959, 6.66, 22.921], [4.699, 8.071, 22.438], [9.921, 1.682, 20.72], [4.706, 5.545, 22.633], [6.242, 2.03, 14.458], [6.417, 6.797, 20.693], [7.747, 3.764, 13.16], [3.708, 1.318, 14.027], [10.607, 8.001, 16.26], [2.872, 8.695, 18.806], [5.251, 5.247, 16.193], [2.546, 6.151, 14.964], [6.596, 3.562, 14.092], [1.032, 9.983, 19.854], [5.403, 9.934, 13.311], [2.919, 1.56, 20.811], [7.651, 6.966, 15.928], [2.832, 1.632, 15.656], [9.464, 3.17, 14.964], [7.718, 8.349, 14.228], [5.445, 4.251, 17.459], [10.436, 2.919, 16.356], [10.577, 9.095, 17.488], [2.723, 0.486, 16.863], [5.25, 1.21, 13.416], [2.906, 4.132, 20.198], [8.174, 4.371, 18.691], [3.684, 5.796, 16.02], [1.223, 6.612, 18.615], [4.438, 2.008, 18.659], [1.293, 1.838, 18.787], [1.654, 7.189, 15.957], [8.09, 1.633, 18.87], [7.5, 6.77, 14.269], [10.211, 4.806, 13.06], [10.783, 9.837, 12.286], [6.017, 8.967, 16.929], [1.254, 9.704, 13.712], [4.792, 2.91, 17.468]]}, "run_times": ["melt and quench of 2 cells with the learned potential PET-MAD, 64 runs (177 atoms): 2,160 to 5,797 s each on 4 vCPUs (AMD EPYC, Intel Xeon).", "r²SCAN relaxation, 128 runs (177 atoms): 133 to 955 s each on 16 vCPUs (AMD EPYC, Intel Xeon).", "HSE06 single point, 4 runs (177 atoms): 702 to 1,275 s each on 16 vCPUs (AMD EPYC, Intel Xeon)."]}